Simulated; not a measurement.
{"formula": "Na3AuS2", "space_group": "R-3c", "property": "infrared spectrum", "method": {"name": "r²SCAN, from the harmonic vibrations at Γ and the Born charges", "program": "dft", "known_error": "In our tests of r²SCAN on 200 measured infrared and Raman lines of 41 crystals, half of the frequencies were within 1.6% and nine in ten within 7%, soft ones worst, but no intensity was compared with a measurement."}, "notes": ["By symmetry, the optical modes are 2A1g + 5Eg, seen in Raman spectra alone; 3A2u + 6Eu, seen in infrared spectra alone; and 3A1u + 3A2g, seen in neither.", "Only a few kinds of bond are examined in naming a mode's motion, so it may also stretch others.", "The lines are at their harmonic, transverse frequencies. Stability away from Γ wasn't calculated. Intensities are areas, averaged over directions and for a mole of the formula as it's written. A relative one has the largest as 100, and is null where symmetry forbids the line. Brackets give the direction of the field that is absorbed. Only the main shares of the kinetic energy are given.", "The values leave out spin–orbit coupling.", "The remaining notes are on the crystal's structure and ground state.", "The gap in r²SCAN is typically 20 to 30% too narrow, by our tests."], "caution": "Some of these results are doubtful; see the notes after them.", "structure": {"cell": {"a": 7.591, "c": 16.68}, "sites": [["Na", "18e", 0.2837, 0, 0.25], ["Au", "6b", 0, 0, 0], ["S", "12c", 0, 0, 0.1384]], "relaxed_in": "r²SCAN", "starting_structure": "a measured one from the Crystallography Open Database"}, "values": {"infrared_active_lines": 9, "strongest_line_cm-1": 204, "its_intensity_km_per_mol": 385, "total_intensity_km_per_mol": 1072, "highest_polar_longitudinal_frequency_cm-1": 380, "lines": [{"frequency_cm-1": 58, "symmetry": "Eu (⊥ c)", "relative_intensity": 0, "raman_active": false, "kinetic_energy": "Au 91%", "motion": "shifts AuS₂ groups"}, {"frequency_cm-1": 73, "symmetry": "A1u", "relative_intensity": null, "raman_active": false, "kinetic_energy": "Au 81%, S 16%", "motion": "shifts AuS₂ groups"}, {"frequency_cm-1": 103, "symmetry": "Eu (⊥ c)", "relative_intensity": 2, "raman_active": false, "kinetic_energy": "Na 45%, Au 35%, S 21%"}, {"frequency_cm-1": 123, "symmetry": "A2u (∥ c)", "relative_intensity": 17, "raman_active": false, "kinetic_energy": "Na 83%, Au 16%"}, {"frequency_cm-1": 128, "symmetry": "Eu (⊥ c)", "relative_intensity": 0, "raman_active": false, "kinetic_energy": "Na 89%"}, {"frequency_cm-1": 131, "symmetry": "Eg", "relative_intensity": null, "raman_active": true, "kinetic_energy": "Na 75%, S 25%"}, {"frequency_cm-1": 135, "symmetry": "Eg", "relative_intensity": null, "raman_active": true, "kinetic_energy": "S 52%, Na 48%"}, {"frequency_cm-1": 146, "symmetry": "A2u (∥ c)", "relative_intensity": 22, "raman_active": false, "kinetic_energy": "Na 94%"}, {"frequency_cm-1": 153, "symmetry": "Eu (⊥ c)", "relative_intensity": 8, "raman_active": false, "kinetic_energy": "Na 54%, S 39%"}, {"frequency_cm-1": 159, "symmetry": "A2g", "relative_intensity": null, "raman_active": false, "kinetic_energy": "Na 100%"}, {"frequency_cm-1": 161, "symmetry": "Eg", "relative_intensity": null, "raman_active": true, "kinetic_energy": "Na 98%"}, {"frequency_cm-1": 166, "symmetry": "Eg", "relative_intensity": null, "raman_active": true, "kinetic_energy": "S 84%, Na 16%", "motion": "turns AuS₂ groups"}, {"frequency_cm-1": 167, "symmetry": "A1g", "relative_intensity": null, "raman_active": true, "kinetic_energy": "Na 98%"}, {"frequency_cm-1": 186, "symmetry": "Eu (⊥ c)", "relative_intensity": 33, "raman_active": false, "kinetic_energy": "S 62%, Na 38%"}, {"frequency_cm-1": 188, "symmetry": "A2g", "relative_intensity": null, "raman_active": false, "kinetic_energy": "Na 100%"}, {"frequency_cm-1": 191, "symmetry": "A1u", "relative_intensity": null, "raman_active": false, "kinetic_energy": "Na 97%"}, {"frequency_cm-1": 197, "symmetry": "Eg", "relative_intensity": null, "raman_active": true, "kinetic_energy": "Na 63%, S 37%"}, {"frequency_cm-1": 204, "symmetry": "Eu (⊥ c)", "relative_intensity": 100, "raman_active": false, "kinetic_energy": "S 50%, Na 49%"}, {"frequency_cm-1": 341, "symmetry": "A2u (∥ c)", "relative_intensity": 94, "raman_active": false, "kinetic_energy": "S 78%, Au 21%", "motion": "stretches Au–S antisymmetrically"}, {"frequency_cm-1": 351, "symmetry": "A2g", "relative_intensity": null, "raman_active": false, "kinetic_energy": "S 100%", "motion": "stretches Au–S symmetrically"}, {"frequency_cm-1": 361, "symmetry": "A1g", "relative_intensity": null, "raman_active": true, "kinetic_energy": "S 98%", "motion": "stretches Au–S symmetrically"}, {"frequency_cm-1": 362, "symmetry": "A1u", "relative_intensity": null, "raman_active": false, "kinetic_energy": "S 83%, Au 17%", "motion": "stretches Au–S antisymmetrically"}]}, "ground_state": {"method": "r²SCAN", "program": "dft", "energy_above_hull_meV_per_atom": 0, "magnetic_order": "none"}, "notes_on_the_results": {"notes": ["The second strongest line, at 341 cm⁻¹, is 94% as strong as the strongest, so a small error could make them change places.", "The Born charges, as means over directions and each element's atoms, are 1.09 for Na, 0.21 for Au and −1.74 for S. A line's dipole needn't follow from the mean Born charges, since their principal values run from −0.49 to 1.60 for Au and from −2.41 to −1.41 for S."]}, "run_times": {"this_property": ["r²SCAN DFPT Γ-point phonons, permittivity and Born charges with their ground state (12 atoms, 50 k-points, further k-points of its own for the field's response): 32 s on 16 vCPUs (AMD EPYC)."]}}